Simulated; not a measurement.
{"formula": "Tl2BaP4O12", "space_group": "I-4", "property": "refractive index and optical absorption", "method": {"name": "r²SCAN by independent particles, moved to HSE06's gap, without excitons, local fields, phonons or spin–orbit coupling", "program": "dft", "known_error": "In our tests on 54 crystals with direct gaps over 1.2 eV, it missed the refractive index measured below the gap by 3% on average, while Abbe numbers were about a quarter too high, and absorption near the edge was often only half the measured."}, "notes": ["If p, d or f levels of Tl form a band edge, spin–orbit coupling mixes them, which can brighten a weak or forbidden transition, though not one that parity forbids.", "The onsets share the error of HSE06's gap. In our tests on 56 compounds of Tl, Pb or Bi, HSE06 without spin–orbit coupling missed the measured gap by 0.5 eV on average, and was usually too wide.", "Coordinates of k are in the reciprocal axes of the conventional cell.", "The remaining notes are on the crystal's structure and ground state.", "The gap in r²SCAN is typically 20 to 30% too narrow, by our tests.", "With spin–orbit coupling a gap in r²SCAN is usually too narrow, so it needn't be nearer the real one than the gap without."], "caution": "Some of these results are doubtful; see the notes after them.", "structure": {"cell": {"a": 7.668, "c": 10.645}, "sites": [["Tl", "4e", 0, 0, 0.1673], ["Ba", "2c", 0, 0.5, 0.25], ["P", "8g", 0.1527, 0.2158, 0.5323], ["O", "8g", 0.0534, 0.8077, 0.5599], ["O", "8g", 0.1233, 0.6866, 0.0414], ["O", "8g", 0.1907, 0.7619, 0.3431]], "relaxed_in": "r²SCAN", "starting_structure": "a guess, made by putting other elements into another crystal's structure, and relaxing or resizing it with learned potentials"}, "values": {"refractive_index_at_long_wavelengths": 1.7, "electronic_permittivity": 2.88, "refractive_index_at_589_nm": 1.72, "refractive_index_at_589_nm_by_polarisation": {"across c": 1.71, "along c": 1.74}, "birefringence_at_long_wavelengths": 0.03, "birefringence_at_589_nm": 0.034, "abbe_number": 44, "onset_of_direct_absorption_at_1_per_μm_eV": 5.97, "onset_above_band_gap_eV": 0.36, "onset_of_direct_absorption_at_10_per_μm_eV": 6.02, "direct_absorption_at_589_nm_per_μm": 0, "efficiency_of_an_ideal_solar_cell_0.5_μm_thick_by_direct_absorption_percent": 0.0}, "ground_state": {"method": "r²SCAN", "program": "dft", "energy_above_hull_meV_per_atom": 0, "magnetic_order": "none"}, "notes_on_the_results": {"notes": ["Every transition is moved up by 0.78 eV, which makes the least direct gap 5.97 eV, as in HSE06. The band gap in HSE06 is 5.61 eV, and without phonons nothing is absorbed between the two.", "The transition across r²SCAN's least direct gap, at a point near k = (0, 0, 0.77), is weak: its Kane energy 2|p|²/m is 0.76 eV, as a mean over polarisations (0.00 across c and 2.3 along c). The first transition at that point whose mean Kane energy is 1 eV or more lies 0.91 eV higher. But absorption is strong just above that gap, so the transition across the least direct gap doesn't describe the edge.", "Up to 13 eV, the mean ε₂, smoothed by 0.1 eV, has peaks of 1.7 at 6.2 eV, 3.5 at 7.8 eV and 3.0 at 10.9 eV.", "Spin–orbit coupling, which is left out, narrows the least direct gap by 0.38 eV, and may move the onsets by as much."]}, "run_times": {"this_property": ["HSE06 single point with band energies (19 atoms, 16 k-points, bands at 4 k-points): 20 s on 16 vCPUs (Intel Xeon).", "r²SCAN single point with independent-particle optics (19 atoms, 4×4×4 k-mesh, 133 bands, k·p interpolation between the k-points): 72 s on 4 vCPUs (Intel Xeon).", "r²SCAN single point with independent-particle optics (19 atoms, 4×4×4 k-mesh, 1 k-point for the optics, 44 empty bands): 37 s on 4 vCPUs (Intel Xeon).", "Together these used 13 vCPU-minutes."]}}